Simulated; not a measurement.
{"formula": "C8H7N5O2", "space_group": "P-1", "property": "relaxed structure and formation energy", "method": {"name": "r²SCAN+rVV10", "program": "dft", "known_error": "On molecular and organic crystals with hydrogen in our tests, none with a Hubbard U, it put 14 formation energies 0.1 eV per atom below their measured enthalpies, and made volumes 5% too small, on average. Its competing phases and elements may have used any of our builds. Put on one zero, their energies agreed within 0.13 meV per atom in nine of ten, but about one magnetic run in fifty ended in another state."}, "notes": ["The hull is built from a list of measured and predicted phases of these elements, in the same method. Most of those were relaxed by a learned potential and then loosely by DFT, which in a few left the potential's cell as it was.", "The formation energy leaves out zero-point energy, which matters with so much hydrogen.", "The cohesive energy is relative to free atoms, and not to free molecules.", "An organic compound can lie far above the hull and still keep, since its bonds change only over high barriers.", "The groups are judged by their atoms' distances, and leave out bonds to metals.", "A label such as C1 counts that element's sites, in the structure's order.", "The formation energy is relative to graphite, H₂ molecules, O₂ molecules and N₂ molecules.", "Our list of phases has no other structure of this formula, so none was compared.", "In a crystal of molecules, the gap in r²SCAN+rVV10 was typically 35 to 45% narrower than by G₀W₀ in our tests."], "structure": {"cell": {"a": 6.863, "b": 6.977, "c": 10.273, "alpha": 77.51, "beta": 73.2, "gamma": 68.79}, "sites": [["C", "2i", 0.0964, 0.2059, 0.1796], ["C", "2i", 0.1989, 0.6774, 0.4945], ["C", "2i", 0.1928, 0.0814, 0.0667], ["C", "2i", 0.2074, 0.8723, 0.0875], ["C", "2i", 0.2695, 0.1737, 0.9359], ["C", "2i", 0.2984, 0.7564, 0.9789], ["C", "2i", 0.3609, 0.0591, 0.8267], ["C", "2i", 0.3746, 0.8513, 0.8503], ["H", "2i", 0.1155, 0.8008, 0.4254], ["H", "2i", 0.1466, 0.7998, 0.1879], ["H", "2i", 0.2239, 0.5261, 0.4686], ["H", "2i", 0.2553, 0.336, 0.9197], ["H", "2i", 0.3521, 0.6943, 0.4913], ["H", "2i", 0.3077, 0.5955, 0.9946], ["H", "2i", 0.4188, 0.1285, 0.7247], ["O", "2i", 0.4382, 0.1943, 0.3728], ["O", "2i", 0.4553, 0.5543, 0.7538], ["N", "2i", -0.0116, 0.1454, 0.3029], ["N", "2i", -0.0021, 0.4624, 0.2917], ["N", "2i", 0.0681, 0.6915, 0.6328], ["N", "2i", 0.1032, 0.3994, 0.1721], ["N", "2i", 0.4705, 0.7291, 0.7361]], "relaxed_in": "r²SCAN+rVV10", "before_relaxation": {"source": "a measured one from the Crystallography Open Database", "space_group": "P-1", "cell": {"a": 7.074, "b": 7.247, "c": 10.176, "alpha": 76.65, "beta": 71.31, "gamma": 68.98}, "sites": [["C", "2i", 0.112, 0.204, 0.1665], ["C", "2i", 0.165, 0.6851, 0.4965], ["C", "2i", 0.2039, 0.0819, 0.0514], ["C", "2i", 0.2151, 0.881, 0.077], ["C", "2i", 0.2789, 0.1676, 0.9158], ["C", "2i", 0.3009, 0.7668, 0.9686], ["C", "2i", 0.365, 0.0549, 0.8065], ["C", "2i", 0.375, 0.8557, 0.8354], ["H", "2i", 0.0815, 0.7789, 0.4346], ["H", "2i", 0.1635, 0.8227, 0.1693], ["H", "2i", 0.2028, 0.5493, 0.4751], ["H", "2i", 0.2707, 0.3045, 0.8985], ["H", "2i", 0.2929, 0.7193, 0.4822], ["H", "2i", 0.3088, 0.63, 0.9851], ["H", "2i", 0.4162, 0.1124, 0.7138], ["O", "2i", 0.441, 0.1956, 0.3931], ["O", "2i", 0.4505, 0.566, 0.7427], ["N", "2i", 0.0081, 0.1453, 0.2943], ["N", "2i", 0.0227, 0.4502, 0.2786], ["N", "2i", 0.0428, 0.6968, 0.6415], ["N", "2i", 0.1224, 0.3896, 0.1551], ["N", "2i", 0.4677, 0.7338, 0.7203]]}}, "values": {"formation_energy_eV_per_atom": 0.012, "energy_above_hull_meV_per_atom": 408, "cohesive_energy_eV_per_atom": 4.88, "band_gap_eV": 2.56, "gap_is_direct": false, "least_direct_gap_eV": 2.6, "density_g_per_cm3": 1.56, "volume_Å3_per_atom": 9.9, "magnetic_order": "none", "covalent_groups_of_non_metals_per_formula_unit": {"C8H7N5O2": 1}, "dimensions_of_bonding": 0, "is_polar": false, "nearest_neighbours_Å": {"C–H": 1.08, "O–N": 1.23, "N–N": 1.31, "C–N": 1.34, "C–C": 1.38}, "neighbours": {"C1": "2 N at 1.34 and 1.35 Å and 1 C at 1.45 Å", "C2": "3 H at 1.09 Å and 1 N at 1.45 Å", "C3": "3 C (2 at 1.40 and 1 at 1.45 Å)", "C4, C5, C6 and C7": "1 H at 1.08 Å and 2 C at 1.38 to 1.40 Å (C–C–C 118 to 120°)", "C8": "2 C at 1.39 Å and 1 N at 1.46 Å", "H1, H2, H3, H4, H5, H6 and H7": "1 C at 1.08 to 1.09 Å", "O1 and O2": "1 N at 1.23 Å", "N1 and N4": "1 N at 1.31 to 1.32 Å and 1 C at 1.34 to 1.35 Å (N–N–C 102 to 106°)", "N2": "2 N at 1.31 and 1.32 Å (106° apart)", "N3": "2 N at 1.32 Å and 1 C at 1.45 Å", "N5": "2 O at 1.23 Å (123° apart) and 1 C at 1.46 Å"}, "lowest_mixture_of_other_formulas": [{"formula": "NH4CH2O2N", "space_group": "Ibam", "share_of_atoms": 0.5, "formation_energy_eV_per_atom": -0.731, "structure_is_from": "the Materials Project"}, {"formula": "C", "share_of_atoms": 0.295}, {"formula": "C3H6N6", "space_group": "P2_1/c", "share_of_atoms": 0.114, "formation_energy_eV_per_atom": -0.23}, {"formula": "N2", "space_group": "P4_2/mnm", "share_of_atoms": 0.091, "formation_energy_eV_per_atom": -0.047, "structure_is_from": "the Materials Project"}], "energy_above_that_mixture_meV_per_atom": 408}, "measured": ["Measured at 173 K: a = 7.074 Å, b = 7.247 Å, c = 10.176 Å, α = 76.65°, β = 71.31° and γ = 68.98° (Imai et al., The Journal of organic chemistry, 2016; COD 4036814). The relaxed volume is 4.8% smaller. In the measured cell, the relaxed fractional coordinates put every atom but H within 0.23 Å of its measured place, and every H within 0.43 Å. A measured place of H is often rough, above all where it was found with X-rays, which hardly see H and put it too near the atom that it is bonded to.", "Measured: volume 10.39 Å³/atom (173 K, diffraction)."], "notes_on_the_results": {"notes": ["DFT reaches this structure both by itself and after a learned potential has taken the relaxation's first steps. No distortion of lower symmetry was looked for, except any that an order of spins or orbitals brings, so the crystal may be unstable against one.", "The strongest bonds, judged by their lengths, form separate C₈H₇O₂N₅ groups, and the shortest contact between those is H–H at 2.29 Å. Between atoms other than H it is O–N at 3.01 Å.", "No moments survive from a start with parallel spins.", "The band gap is indirect, from the zone-boundary point k = (0, 0.5, 0) to the zone-boundary point k = (0, 0.5, 0.5). The least direct gap lies at the zone-boundary point k = (0, 0.5, 0.5). Here k is in the reciprocal axes of the conventional cell."]}, "run_times": {"relaxation_and_ground_state": ["The learned potential PET-MAD, first guess at the structure, which DFT may not use (44 atoms): 38 s on 4 vCPUs (AMD EPYC).", "r²SCAN+rVV10 single point, 2 runs (44 atoms, 24 k-points, spin-polarised): 10 to 24 s each on 16 vCPUs (AMD EPYC).", "r²SCAN+rVV10 relaxation, 4 runs (44 atoms): from 10 s (24 k-points, 2 steps) to 35 s (24 k-points, 17 steps) on 16 vCPUs (AMD EPYC), summing to 92 s.", "r²SCAN+rVV10 single point with band energies, 2 runs (44 atoms, 24 k-points): 16 s (bands at 91 k-points) and 18 s (bands at 46 k-points) on 16 vCPUs (AMD EPYC).", "Together these used 45 vCPU-minutes."]}}